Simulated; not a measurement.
{"formula": "LuBi2O4Cl", "space_group": "P4/mmm", "property": "Bader charges", "method": {"name": "r²SCAN, with Bader's analysis of the density", "program": "our DFT code", "known_error": "In our tests on over 100 crystals, our DFT code's and VASP's mean charges of an element differed by 0.01 e in the median, and by about 0.3 e at most, in perchlorates, where our DFT code's match a calculation with all the electrons."}, "notes": ["A Bader charge is not an oxidation state: in a salt it's usually smaller, and in an alloy it also counts how the atoms share the space.", "Our own script averages the atoms' charges, and gives any maximum of the density on a bond between two like atoms of a non-metal or metalloid to those atoms.", "The values leave out spin–orbit coupling.", "The remaining notes are on the crystal's structure and ground state.", "The gap in r²SCAN is typically 20 to 30% too narrow, by our tests.", "With spin–orbit coupling a gap in r²SCAN is usually too narrow, so it needn't be nearer the real one than the gap without."], "values": {"mean_charges_e": {"Lu": 2.27, "Bi": 1.89, "O": -1.32, "Cl": -0.78}, "mean_basin_volumes_Å3": {"Lu": 11.6, "Bi": 19.8, "O": 13.0, "Cl": 28.1}}, "structure": {"cell": {"a": 3.83, "c": 8.951}, "sites": [["Lu", "1a", 0, 0, 0], ["Bi", "2h", 0.5, 0.5, 0.2757], ["O", "4i", 0, 0.5, 0.1503], ["Cl", "1b", 0, 0, 0.5]], "relaxed_in": "r²SCAN", "starting_structure": "a measured one from the Crystallography Open Database"}, "ground_state": {"method": "r²SCAN", "program": "our DFT code", "energy_above_hull_meV_per_atom": 0, "magnetic_order": "none"}, "run_times": {"this_property": ["Our DFT code, r²SCAN single point with Bader charges (8 atoms, 294 k-points): 11 s on 4 vCPUs (AMD EPYC)."]}}